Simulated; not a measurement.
{"formula": "LuHg", "space_group": "Pm-3m", "property": "phonon-limited electrical resistivity", "method": {"name": "Harmonic phonons and their coupling to the electrons by linear response in r²SCAN, without spin–orbit coupling, and then the Boltzmann equation, whose result our own script scales to the converged plasma energy", "program": "dft", "known_error": "In our tests it gave 0.35 to 1.6 times the measured resistivities of 37 compounds, and typically 0.85 times."}, "notes": ["The mesh of phonons stands for a supercell 13 Å wide. The electrons' smearing of 0.4 eV, with which the phonons were calculated, can hide a weak charge-density wave. For the sums over the Fermi surface, the phonons and their coupling were interpolated onto a much denser mesh.", "The wire is a square one along an edge of the cubic cell, whose walls scatter every electron diffusely. Wires in other directions may differ: in our two tests on cubic metals, they gave up to 7% more in NiAl, and about twice as much in ReO₃.", "Spin–orbit coupling is left out, which may matter with Hg.", "In our tests on 20 superconductors, λ in r²SCAN was typically 1.5 times the value inferred from experiment."], "caution": "Some of these results are doubtful; see the notes after them.", "structure": {"cell": {"a": 3.618}, "sites": [["Lu", "1a", 0, 0, 0], ["Hg", "1b", 0.5, 0.5, 0.5]], "relaxed_in": "r²SCAN", "starting_structure": "a measured one from the Crystallography Open Database"}, "values": {"resistivity_300K_microohm_cm": 20, "resistivity_rise_300K_percent_per_K": 0.34, "resistivity_77K_microohm_cm": 4.6, "resistivity_of_8nm_wire_along_best_of_three_axes_300K_microohm_cm": 28, "current_weighted_mean_free_path_300K_nm": 6.3, "drude_lifetime_300K_fs": 7.9, "electronic_thermal_conductivity_by_wiedemann_franz_300K_W_per_m_K": 36, "plasma_energy_eV": 5.5, "root_mean_square_fermi_speed_1e6_m_per_s": 0.73, "states_of_both_spins_at_fermi_level_per_eV_per_atom": 0.52, "electron_phonon_coupling_lambda": 0.43, "transport_electron_phonon_coupling": 0.52, "phonon_energy_below_which_half_of_the_transport_coupling_lies_meV": 6.7, "phonon_energy_below_which_half_of_the_resistivity_at_77K_lies_meV": 6.4}, "ground_state": {"method": "r²SCAN", "program": "dft", "energy_above_hull_meV_per_atom": 0, "magnetic_order": "none"}, "notes_on_the_results": {"notes": ["In μΩ cm, the resistivity is 1207 times the transport coupling, λ_tr, over the square of the plasma energy in eV, times 0.99 for how fully 300 K excites the phonons, and times 0.99 for the rest: the current favours the states that scatter least, and the bands change within kT of the Fermi level. The rise with temperature and the value at 77 K are by Ziman's formula, which at 77 K lay 10 to 80% above the full Boltzmann equation in our tests.", "The mean free path isn't scaled to the converged plasma energy, and its convergence with the mesh for the Fermi surface wasn't checked. With an eighth of the points on the mesh for the Fermi surface, the resistivity comes out 2% lower, and the wire's differs by 1%. The full mesh's density of states is within 3% of the converged one. The phonons' own mesh wasn't refined."]}, "run_times": {"this_property": ["r²SCAN single point (2 atoms, 256 k-points): 5 s on 4 vCPUs (Intel Xeon).", "r²SCAN relaxation, 2 runs (2 atoms): 8 s (2,048 k-points, 3 steps) and 10 s (4,394 k-points, 2 steps) on 4 vCPUs (Intel Xeon).", "r²SCAN DFPT electron–phonon coupling with its ground state, Boltzmann resistivity and Eliashberg equations (2 atoms, 864 k-points, 32-point q-mesh, 16,384-point fine k- and q-mesh): 6.5 min on 16 vCPUs (Intel Xeon).", "Together these used 1.8 vCPU-hours."]}}